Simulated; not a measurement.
{"formula": "TbNiIn2", "space_group": "Cmcm", "property": "optical response and colour of a metal", "method": {"name": "r²SCAN", "program": "our DFT code", "known_error": "In our tests on 21 metals, its reflectance near 633 nm missed the measured one by 4 percentage points in the median, but by 19 to 28 in copper, TiN and AuAl₂, and in an earlier test by 38 in VN."}, "notes": ["The spectrum is that of independent particles, without local fields or spin–orbit coupling. The free electrons' damping isn't calculated, but taken as 0.1 eV. The transitions between bands are smeared by 0.1 eV, and their lifetimes, which would smooth peaks and dips, are left out.", "A reflectance is a flat surface's at normal incidence, and the colour is that of its mirror reflection in daylight. They and ε are means over polarisations. The film is free-standing and has that mean ε, and the sunlight is AM1.5G. The sphere is far smaller than the wavelength, and a value for a range is a mean over photon energy. The dip is the lowest clear local minimum from 390 to 750 nm, and its place is only rough.", "The 4f electrons of Tb are held in the core, so every transition from or to them is missing.", "The lowest plasmon is taken as the first energy at which ε₁ rises through zero with an ε₂ under 2, or under 5 if that zero is sharp. The strongest peak of energy loss can lie far higher. Over 8 eV ε₁ often grazes zero, so the plasmon can be many eV wide, and another zero could have counted. Its energy hasn't been tested against measurement.", "The remaining notes are on the crystal's structure and ground state.", "Tb is calculated as trivalent, with its 4f electrons held in the core, so their moment and levels are left out. Its PAW file is pslibrary's, regenerated with an added f projector that was set by agreement with VASP."], "structure": {"cell": {"a": 4.318, "b": 10.453, "c": 7.305}, "sites": [["Tb", "4c", 0, 0.0677, 0.25], ["Ni", "4c", 0, 0.7874, 0.25], ["In", "8f", 0, 0.3555, 0.0497]], "relaxed_in": "r²SCAN", "starting_structure": "a calculated one from the Materials Project"}, "values": {"unscreened_plasma_energy_of_free_electrons_eV": 3.68, "least_unscreened_plasma_energy_over_polarisations_eV": 3.13, "polarisation_of_plasmon_and_onset": "along a", "lowest_plasmon_eV": 12.8, "interband_onset_eV": null, "reflectance_percent": {"450 nm": 46, "550 nm": 52, "633 nm": 53, "650 nm": 54}, "permittivity_at_633_nm": {"ε1": -0.29, "ε2": 19}, "dip_in_reflectance": {"wavelength_nm": 460, "reflectance_percent": 46}, "interband_ε2": {"0.5 eV": 44, "0.75 eV": 27, "1 eV": 31, "1.25 eV": 26, "1.5 eV": 30, "2 eV": 19, "3 eV": 15, "5 eV": 8.5}, "plasmonic_quality_−ε1/ε2_at_633_nm": 0.02, "colour_CIELAB": {"L*": 77, "a*": 0, "b*": 5, "C*": 5}, "sunlight_absorbed_by_an_opaque_piece_percent": 45, "daylight_through_a_10_nm_film_percent": 26, "width_of_hyperbolic_range_eV": 0.0, "absorption_of_a_small_sphere_in_water_um2_per_um3": {"400 to 700 nm": 15, "700 to 1350 nm": 5.3}, "mean_interband_ε2_from_800_to_2500_nm": 30}, "ground_state": {"method": "r²SCAN", "program": "our DFT code", "energy_above_hull_meV_per_atom": 0, "magnetic_order_without_4f_moments": "none"}, "notes_on_the_results": {"notes": ["The free electrons' plasma energy is 3.68 eV (4.3 along a, 3.5 along b and 3.1 along c). The plasmon is given for light polarised along a, where the crystal conducts best. That polarisation's ε₁ first rises through zero at 1.07 eV, but with an ε₂ of 14 that is too damped to count as a plasmon. The lowest zero that is sharp, or has little loss, is the plasmon at 12.80 eV.", "For light polarised along a, the ε₂ of the transitions between bands is already over 1 at 0.3 eV, the lowest energy that is looked at, so no onset is given. A clear window, in which it stays under 1 just above the plasmon, is looked for only where the plasmon lies under 5 eV.", "At 633 nm, by axis, ε is −1.9 + 15i along a, −2.9 + 26i along b and 3.9 + 17i along c. Depending on the polarisation, it reflects 52% along a, 60% along b and 47% along c, a contrast of 12 points by the unrounded values.", "The absorption of a small sphere of it in water has no strong, clear peak between 0.5 and 5 eV, but rises to 64 μm² per μm³ by 5 eV. The sphere's plasmon needs ε₁ near −3.5 and a small ε₂.", "From 2.88 eV to 4.34 eV, ε₁ is negative for one polarisation and positive for another, and that is the widest of several such stretches. But to count as hyperbolic it has to be larger in size than ε₂ in both, and no such range is 0.05 eV wide. Within that stretch it comes nearest at 3.97 eV, where ε is 4.2 + 11i along a, −3.6 + 9.6i along b and −0.81 + 10i along c."]}, "run_times": {"this_property": ["Our DFT code, r²SCAN single point with independent-particle optics (8 atoms, 400 k-points, 68 empty bands): 18 min on 4 vCPUs (AMD EPYC)."]}}